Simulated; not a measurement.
{"film": "amorphous In–Ga–Zn oxide (In:Ga:Zn = 1:2:1)", "defect": "one added H", "method": "Plane-wave PAW DFT in VASP 6.6.1, with the potentials In_d, Ga_d_GW, Zn, O and H, at 450 eV, in a periodic amorphous cell of about 72 metal atoms, made self-consistent at the one k-point (¼, ¼, ¼). Each run begins with a rough one in PBEsol, which in a charged cell gives a BRMIX warning, as it starts from neutral atoms. Every run is a single point at a structure that r²SCAN relaxed in our DFT code, in a cell that a learned potential had quenched. A defect's structure is a minimum from a search about one site. It needn't be the lowest there, nor its charge the stable one. The cell has one defect for about 100 O, and a uniform background cancels any charge. Its O are matched to the perfect film's by the least movement, which also names any vacant site, and a distance from the defect is from the nearest of that site and its H. r²SCAN and LAK are meta-GGAs, and HSE06 is a screened hybrid. A shift is a core electron's binding energy, as XPS sees it, less its element's mean in the perfect cell. An initial-state shift has no hole, and is that of the depth of r²SCAN's 1s level, for the metals too. A shift with the hole comes from the cost in total energy of taking an electron from one atom's O 1s, In 3d, Ga 2p or Zn 2p shell and out of the cell, while the valence electrons relax, without spin, and the atoms and the other core electrons are held. That cost less the 1s level's depth is set against its mean over eight O, or two atoms of that metal, drawn at random from the perfect cell, and the difference is added to the initial-state shift. A defect's cell is aligned with the perfect one on the levels of the half of the atoms that lie furthest from the defect. The atoms described are any hydroxyl's O, the nearest metal to any H on metal and, where electrons are trapped, the nearby metal or pair of metals whose spheres gain most s electrons in r²SCAN. Beside an H, those must also match the metals that hold the electrons in our DFT code. If that leaves no O or no metal, the most changed one is added, which is that within 4 Å whose 1s level the defect moves most, up or down. In, Ga and Zn count as bonded to O within 2.65, 2.35 and 2.5 Å, and to H within 2.45, 2.2 and 2.25, and H to O within 1.3.", "film's_making": "The film is modelled by 8 cubic, periodic and stoichiometric cells of 171 atoms, with no surface and no hydrogen of their own. A learned potential cooled each from a melt, at 10 K/ps from 1,900 to 700 K, at no pressure. r²SCAN relaxed the cells to zero pressure, though a cube keeps a shear stress of about 1 GPa, and aged them: it put a vacancy (neutral, and +2) or a proton at each O, or a hydride beside each metal atom, relaxed, undid that and relaxed again, and kept any form that was over 0.04 eV lower with no O–O or metal–metal bond. A wider search can still find lower ones. A sputtered or ALD film isn't made so, and its structure may differ.", "known_errors": "An initial-state shift can have the wrong sign beside a defect: in our first 450 or so defects, r²SCAN's hole added 0.4 to 1.0 eV at a hydroxyl, and took 0.3 to 1.0 eV from a metal with trapped electrons, 0.2 ± 0.1 from a hydride's metal and 0.1 ± 0.2 from an O beside a vacancy. Beside a charged defect that was alone, with no free carriers, the shifts would be roughly 0.2 eV higher for each positive charge and lower for each negative one, which can be 100% of them, and that isn't added. The few drawn atoms leave the zero of the shifts with a hole unsure by about 0.04 eV, or 8% of a shift of 0.5 eV. In five defects' cells, a cutoff of 600 eV or four k-points moved r²SCAN's shifts by at most 0.01 eV, or 2% of their mean size. Between gases, such shifts were within about 5% of those of PySCF with all electrons, though each metal had only two or three gases. No larger cell was tried, and no second code has repeated a film.", "lab_check": "Against hydroxyls' measured O 1s shifts in eight crystalline hydroxides and oxyhydroxides, r²SCAN's were 14% (0.16 eV) off on average, mostly too small, which passes our bar of 25%. LAK's and HSE06's were 12% off. In amorphous InGaZnO₄, ZnGa₂O₄ and ZnAl₂O₄, seven separations of O 1s from a metal's line, less the same in that metal's own oxide, were 92% (0.23 eV) off in r²SCAN, which misses that bar, though the sources themselves scatter by 0.1 to 0.3 eV. The shifts of metal–metal bonds in GaSe and InSe had the right sign and were 33% too small, but are too few for a test. No shift at a vacancy or a hydride was checked.", "series": "XPS shifts: added H atoms in amorphous In–Ga–Zn oxide (In:Ga:Zn = 1:2:1)", "cell": {"name": "cell 6, site 161", "atoms_with_no_defect": "In18 Ga36 Zn18 O99", "side_Å": 13.02, "film's_density_g/cm³": 5.66}, "charge": "−1", "hydrogen_is": "a hydroxyl", "atoms_within_4_Å_of_the_defect_or_described_below,_by_their_numbers_in_this_cell,_xyz_in_Å": "H 171: 0.00 0.00 0.00; O 102: -0.73 0.38 0.51; O 162: 0.24 -0.23 -1.96; Zn 62: -1.94 1.29 -0.90; Ga 49: -1.07 -1.46 -1.75; Ga 23: -1.53 -0.42 2.11; O 87: -0.73 -2.63 -0.39; Zn 59: 0.55 1.82 2.15; O 161: 1.05 2.72 0.47; Ga 20: 1.81 0.52 -2.41; O 144: -0.19 -1.70 2.55; O 99: -2.60 -0.44 -1.63; O 142: 1.75 0.37 2.68; O 72: 3.01 0.66 -1.01; Zn 57: 0.41 -3.01 1.23; O 85: -1.22 1.28 2.83; O 131: -3.24 -0.49 1.26; O 74: -2.15 2.98 0.24; O 149: 2.24 -2.83 0.72; Ga 32: -0.44 3.70 0.13; Ga 36: 1.11 -1.04 3.62; O 94: 1.31 2.21 -3.05; In 1: -1.01 1.77 -3.43", "about_this_form": ["In r²SCAN this form's highest filled level lies over the conduction edge or within 0.3 eV of it, so in a larger cell the band may take its electrons.", "Its H is bonded as at charge +1, and metals nearby trap the two further electrons. Except in Ga-rich films with no In, such forms nearly always lie over their site's form at +1 in HSE06, even with the Fermi level at the conduction edge.", "The film doesn't go back once this defect is undone, so its changes include a lasting rearrangement."], "atoms": [{"line": "O 1s of atom 102", "is": "a hydroxyl's O", "neighbours_(and_how_many_O_each_metal_has)": "Ga at 1.96 Å (5 O), Zn at 2.06 Å (3 O); H at 0.969 Å", "from_the_defect_Å": 0.97, "in_the_perfect_film": "Ga at 1.92 Å (5 O), Zn at 1.93 Å (4 O), Zn at 2.14 Å (5 O), In at 2.15 Å (6 O)", "moved_from_there_Å": 3.35, "initial-state_shift_in_r²SCAN_eV": -0.3, "of_which_the_change_from_the_perfect_film_eV": -0.43, "shift_with_the_hole_eV": {"r²SCAN": 0.33, "LAK": 0.41, "HSE06": 0.28}}, {"line": "In 3d of atom 1", "is": "a metal with a share of the trapped electrons", "neighbours": "O at 2.20, 2.31, 2.38 and 2.39 Å; nearest metal Zn at 2.74 Å", "from_the_defect_Å": 3.99, "in_the_perfect_film": "O at 2.15, 2.15, 2.19, 2.23, 2.27 and 2.30 Å; nearest metal Ga at 3.01 Å", "moved_from_there_Å": 0.39, "s_electrons_gained_in_r²SCAN": 0.22, "initial-state_shift_in_r²SCAN_eV": 0.0, "of_which_the_change_from_the_perfect_film_eV": -0.16, "shift_with_the_hole_eV": {"r²SCAN": -0.71, "LAK": -0.68, "HSE06": -0.84}}], "other_atoms_within_4_Å": {"columns": "the atom (and its neighbours), its distance from the defect in Å, its initial-state shift in r²SCAN, and the change in that from the perfect film, in eV", "rows": ["O 162 (Ga2, was InGa2) 1.99 -0.93 -0.77", "Zn 62 (3 O, was 4 O) 2.49 0.38 0.06", "Ga 49 (4 O) 2.52 -0.55 -0.33", "Ga 23 (5 O, was 4 O) 2.64 -0.28 -0.38", "O 87 (Ga2Zn) 2.76 -0.23 -0.23", "Zn 59 (4 O) 2.87 -0.81 -0.35", "O 161 (InGaZn) 2.95 -0.41 -0.20", "Ga 20 (4 O) 3.06 -0.47 -0.39", "O 144 (Ga2Zn) 3.07 0.11 -0.60", "O 99 (InGaZn) 3.10 -0.52 -0.33", "O 142 (Ga2Zn) 3.23 -0.24 -0.38", "O 72 (InGaZn) 3.24 -0.10 -0.34", "Zn 57 (4 O) 3.27 -0.03 -0.16", "O 85 (Ga2Zn) 3.34 -0.44 -0.60", "O 131 (In3Ga) 3.51 -0.19 -0.20", "O 74 (InGaZn, was In2GaZn) 3.68 0.30 0.42", "O 149 (InGaZn) 3.68 -0.12 -0.18", "Ga 32 (4 O, was 5 O) 3.73 0.15 -0.12", "Ga 36 (4 O) 3.93 0.35 -0.21", "O 94 (InGa2) 3.99 -0.13 -0.41"]}, "initial-state_shifts_in_r²SCAN_of_the_cell's_98_O_other_than_a_hydroxyl's": {"mean_change_from_the_perfect_film_of_the_12_within_4_Å_eV": -0.32, "greatest_eV": {"here": 0.97, "at_the_same_sites_in_the_perfect_film": 1.08}, "number_over_+0.8_eV": {"here": 1, "at_the_same_sites_in_the_perfect_film": 3}}, "rough_addition_to_the_shifts_beside_the_defect_if_it_were_alone,_with_no_background_or_free_carriers,_as_a_point_charge_in_the_film's_calculated_static_permittivity_eV": -0.21, "mean_seconds_for_one_hole_on_16_vCPUs,_with_the_last_two_starting_from_r²SCAN's_orbitals": {"the start in PBEsol": 352, "r²SCAN": 605, "LAK": 758, "HSE06": 3516}, "run_times": ["r²SCAN ground state, with core levels and field gradients, in VASP, 2 runs (171 to 172 atoms): 1,009 to 1,251 s each on 16 vCPUs (AMD EPYC, Intel Xeon).", "single points with a core hole in r²SCAN, then LAK, then HSE06, in VASP, 2 runs (172 atoms): 4,939 to 5,526 s each on 16 vCPUs (AMD EPYC).", "LAK ground state, with core levels and field gradients, in VASP (172 atoms): 816 s on 16 vCPUs (AMD EPYC).", "HSE06 ground state, with core levels and field gradients, in VASP (172 atoms): 4,436 s on 16 vCPUs (AMD EPYC)."]}